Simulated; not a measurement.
{"formula": "CaIr4In2Ge4", "space_group": "I-42m", "property": "relaxed structure and formation energy", "method": {"name": "r²SCAN", "program": "our DFT code", "known_error": "On alloys and other crystals with few anions or none in our tests, it missed measured formation enthalpies by 0.05 eV per atom and volumes by 1.5% on average. Its competing phases and elements may have used any of our builds. Put on one zero, their energies agreed within 0.13 meV per atom in nine of ten, but about one magnetic run in fifty ended in another state."}, "notes": ["A learned potential took the relaxation's first steps, and DFT finished it. No distortion of lower symmetry was looked for, except any that an order of spins or orbitals brings, so the crystal may be unstable against one.", "The hull is built from a list of measured and predicted phases of these elements, in the same method. Most of those were relaxed by a learned potential and then loosely by DFT, which in a few left the potential's cell as it was.", "In our tests the cohesive energies of 22 transition metals missed by 0.4 eV per atom on average, and a compound carries its elements' errors in proportion.", "The formation energy is relative to fcc Ca, fcc Ir, tetragonal In and diamond Ge.", "Our list of phases has no other structure of this formula, so none was compared.", "In an intermetallic compound, boride, carbide or silicide of a transition metal, the gap in r²SCAN can be too wide as well as too narrow.", "With spin–orbit coupling a gap in r²SCAN is usually too narrow, so it needn't be nearer the real one than the gap without."], "caution": "Some of these results are doubtful; see the notes after them.", "structure": {"cell": {"a": 6.902, "c": 8.755}, "sites": [["Ca", "2a", 0, 0, 0], ["Ir", "8i", 0.1598, 0.1598, 0.3989], ["In", "4c", 0, 0.5, 0], ["Ge", "8i", 0.1807, 0.1807, 0.6959]], "relaxed_in": "r²SCAN", "before_relaxation": {"source": "a guess, made by putting other elements into another crystal's structure, and relaxing or resizing it with learned potentials", "space_group": "I-42m", "cell": {"a": 6.946, "c": 8.695}, "sites": [["Ca", "2a", 0, 0, 0], ["Ir", "8i", 0.1599, 0.1599, 0.3984], ["In", "4c", 0, 0.5, 0], ["Ge", "8i", 0.1812, 0.1812, 0.6938]]}}, "values": {"formation_energy_eV_per_atom": -0.531, "energy_above_hull_meV_per_atom": 0, "cohesive_energy_eV_per_atom": 5.16, "band_gap_eV": 0.15, "gap_is_direct": false, "least_direct_gap_eV": 0.68, "density_g_per_cm3": 10.58, "volume_Å3_per_atom": 18.96, "magnetic_order": "none", "formation_energy_with_spin_orbit_eV_per_atom": -0.513, "band_gap_with_spin_orbit_eV": 0.0, "states_at_fermi_level_with_spin_orbit_per_eV_per_atom": 0.01, "dimensions_of_bonding": 3, "is_polar": false, "nearest_neighbours_Å": {"Ir–Ge": 2.36, "Ir–In": 2.74, "Ca–Ge": 3.19}, "neighbours": {"Ca": "8 Ge (4 at 3.19 and 4 at 3.56 Å), 4 Ir at 3.44 Å and 4 In at 3.45 Å", "Ir": "4 Ge (1 at 2.36, 2 at 2.50 and 1 at 2.61 Å), 2 In at 2.74 Å, 3 Ir (2 at 2.83 and 1 at 3.12 Å) and 1 Ca at 3.44 Å", "In": "4 Ir at 2.74 Å, 4 Ge at 3.06 Å and 2 Ca at 3.45 Å", "Ge": "4 Ir (1 at 2.36, 2 at 2.50 and 1 at 2.61 Å), 2 In at 3.06 Å, 2 Ca at 3.19 and 3.56 Å and 1 Ge at 3.53 Å"}, "lowest_mixture_of_other_formulas": [{"formula": "CaIr2Ge2", "space_group": "I4/mmm", "share_of_atoms": 0.353, "formation_energy_eV_per_atom": -0.736, "structure_is_from": "the Materials Project"}, {"formula": "IrIn3", "space_group": "Pnma", "share_of_atoms": 0.242, "formation_energy_eV_per_atom": -0.269, "structure_is_from": "the Materials Project"}, {"formula": "CaIr4Ge6", "space_group": "I-42m", "share_of_atoms": 0.222, "formation_energy_eV_per_atom": -0.493, "structure_is_from": "OQMD"}, {"formula": "Ir4Ge5", "space_group": "P-4c2", "share_of_atoms": 0.182, "formation_energy_eV_per_atom": -0.355, "structure_is_from": "the Materials Project"}], "energy_above_that_mixture_meV_per_atom": -32}, "notes_on_the_results": {"notes": ["The values with spin–orbit coupling rest on a further run, with no atom moved. All the others leave it out. In our tests on six compounds, our DFT code and VASP differed by 0.01 eV per atom on average in the coupling's effect on the formation energy. The states at the Fermi level that it has with the coupling are averaged over about 0.1 eV, and the mesh of k-points doesn't resolve so few.", "With a gap as narrow as this crystal's, r²SCAN can put the wrong valley lowest, as it does in Ge.", "The relaxed crystal is itself among the listed phases, one built by analogy with a form of EuIr₄In₂Ge₄.", "No moments survive from a start with parallel spins.", "The band gap is indirect, from the zone-boundary point k = (0.5, 0.5, 0) to Γ. The least direct gap lies at a point near k = (0.29, 0, 0.29). Here k is in the reciprocal axes of the conventional cell.", "With spin–orbit coupling any gap is at most 0.03 eV."]}, "run_times": {"relaxation_and_ground_state": ["The learned potential PET-MAD, first guess at the structure, which DFT may not use (11 atoms): 10 s on 4 vCPUs (Intel Xeon).", "Our DFT code, r²SCAN single point, 6 runs (11 atoms): from 9 s (75 k-points, light settings) to 17 s (75 k-points, spin-polarised) on 4 vCPUs (AMD EPYC), summing to 77 s.", "Our DFT code, r²SCAN relaxation (11 atoms, 5×5×5 k-mesh, 5 steps): 25 s on 4 vCPUs (AMD EPYC).", "Our DFT code, r²SCAN single point with band energies, 2 runs (11 atoms, 5×5×5 k-mesh): 22 s (bands at 25 k-points) and 34 s (bands at 59 k-points) on 4 vCPUs (AMD EPYC).", "Our DFT code, r²SCAN+SOC single point with band energies (11 atoms, 75 k-points, bands at 11 k-points): 14 s on 16 vCPUs (AMD EPYC).", "Our DFT code, r²SCAN+SOC single point with density of states (11 atoms, 5×5×5 k-mesh, 10×10×10 k-mesh for the density of states): 99 s on 16 vCPUs (AMD EPYC).", "Together these used 41 vCPU-minutes."]}}